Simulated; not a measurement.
{"formula": "Rh4Zn3Ga", "space_group": "I4/mmm", "property": "optical response and colour of a metal", "method": {"name": "r²SCAN", "program": "dft", "known_error": "In our tests on 21 metals, its reflectance near 633 nm missed the measured one by 4 percentage points in the median, but by 19 to 28 in copper, TiN and AuAl₂, and in an earlier test by 38 in VN."}, "notes": ["The spectrum is that of independent particles, without local fields or spin–orbit coupling. The free electrons' damping isn't calculated, but taken as 0.1 eV. The transitions between bands are smeared by 0.1 eV, and their lifetimes, which would smooth peaks and dips, are left out.", "A reflectance is a flat surface's at normal incidence, and the colour is that of its mirror reflection in daylight. They and ε are means over polarisations. The film is free-standing and has that mean ε, and the sunlight is AM1.5G. The sphere is far smaller than the wavelength, and a value for a range is a mean over photon energy. The dip is the lowest clear local minimum from 390 to 750 nm, and its place is only rough.", "The lowest plasmon is taken as the first energy at which ε₁ rises through zero with an ε₂ under 2, or under 5 if that zero is sharp. The strongest peak of energy loss can lie far higher. Over 8 eV ε₁ often grazes zero, so the plasmon can be many eV wide, and another zero could have counted. Its energy hasn't been tested against measurement."], "structure": {"cell": {"a": 4.222, "c": 11.947}, "sites": [["Rh", "8g", 0, 0.5, 0.1238], ["Zn", "2a", 0, 0, 0], ["Zn", "4e", 0, 0, 0.2483], ["Ga", "2b", 0, 0, 0.5]], "relaxed_in": "r²SCAN", "starting_structure": "a calculated one from the Alexandria database"}, "values": {"unscreened_plasma_energy_of_free_electrons_eV": 6.7, "polarisation_of_plasmon_and_onset": "none, as they are those of the mean ε", "lowest_plasmon_eV": 15.92, "interband_onset_eV": null, "reflectance_percent": {"450 nm": 50, "550 nm": 49, "633 nm": 46, "650 nm": 47}, "permittivity_at_633_nm": {"ε1": 0.62, "ε2": 14}, "dip_in_reflectance": {"wavelength_nm": 600, "reflectance_percent": 46}, "interband_ε2": {"0.5 eV": 20, "0.75 eV": 13, "1 eV": 12, "1.25 eV": 11, "1.5 eV": 10, "2 eV": 13, "3 eV": 12, "5 eV": 3.9}, "colour_CIELAB": {"L*": 75, "a*": -2, "b*": -2, "C*": 3}, "sunlight_absorbed_by_an_opaque_piece_percent": 39, "daylight_through_a_10_nm_film_percent": 29, "width_of_hyperbolic_range_eV": 0.0, "absorption_of_a_small_sphere_in_water_um2_per_um3": {"400 to 700 nm": 18, "700 to 1350 nm": 8.3}, "mean_interband_ε2_from_800_to_2500_nm": 13}, "ground_state": {"method": "r²SCAN", "program": "dft", "energy_above_hull_meV_per_atom": 0, "magnetic_order": "none"}, "notes_on_the_results": {"notes": ["The mean ε₁ first rises through zero at 1.86 eV, but with an ε₂ of 13 that is too damped to count as a plasmon. The lowest zero that is sharp, or has little loss, is the plasmon at 15.92 eV.", "Up to 8 eV, the mean ε₂ of the transitions between bands has local peaks of 16 at 2.4 eV and 8.7 at 5.9 eV. It is already over 1 at 0.3 eV, the lowest energy that is looked at, so no onset is given. A clear window, in which it stays under 1 just above the plasmon, is looked for only where the plasmon lies under 5 eV.", "Between 0.5 and 5 eV, a small sphere of it in water absorbs with its most prominent peak at 4.55 eV, where its cross-section for each volume is 72 μm² per μm³ and ε is −0.61 + 5.0i. The sphere's plasmon needs ε₁ near −3.5 and a small ε₂.", "From 6.17 eV to 6.25 eV, ε₁ is negative for one polarisation and positive for another. But to count as hyperbolic it has to be larger in size than ε₂ in both, and no such range is 0.05 eV wide. Within that stretch it comes nearest at 6.20 eV, where ε is −0.05 + 6.7i across c and 0.54 + 5.8i along c."]}, "run_times": {"this_property": ["r²SCAN single point with independent-particle optics (8 atoms, 576 k-points, 114 bands, k·p interpolation between the k-points): 84 s on 4 vCPUs (AMD EPYC)."]}}